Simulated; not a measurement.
{"formula": "La2Pt", "space_group": "C2/m", "property": "Bader charges", "method": {"name": "r²SCAN, with Bader's analysis of the density", "program": "our DFT code", "known_error": "In our tests on over 100 crystals, our DFT code's and VASP's mean charges of an element differed by 0.01 e in the median, and by about 0.3 e at most, in perchlorates, where our DFT code's match a calculation with all the electrons."}, "notes": ["Sites are numbered by element in the order of the structure's list, and are given only where an element's atoms differ by 0.05 e or more.", "A Bader charge is not an oxidation state: in a salt it's usually smaller, and in an alloy it also counts how the atoms share the space.", "Our own script averages the atoms' charges, and gives any maximum of the density on a bond between two like atoms of a non-metal or metalloid to those atoms.", "Electrons between the atoms, as in an electride, count as an atom's unless the density has a maximum there.", "The values leave out spin–orbit coupling.", "The remaining notes are on the crystal's structure and ground state.", "r²SCAN can give a metal moments that are too large, or that the real one lacks, and can choose the wrong order."], "caution": "The crystal's structure or ground state is in some doubt; see the notes after the results.", "structure": {"cell": {"a": 13.177, "b": 3.998, "c": 8.711, "beta": 126.26}, "sites": [["La", "4i", 0.0862, 0, 0.3934], ["La", "4i", 0.3321, 0, 0.9233], ["Pt", "4i", 0.3689, 0, 0.3015]], "relaxed_in": "r²SCAN", "starting_structure": "a calculated one from the Alexandria database"}, "values": {"mean_charges_e": {"La": 0.95, "Pt": -1.9}, "charges_of_unlike_sites_e": {"La1": 1.08, "La2": 0.83}, "mean_basin_volumes_Å3": {"La": 30.1, "Pt": 32.2}}, "ground_state": {"method": "r²SCAN", "program": "our DFT code", "energy_above_hull_meV_per_atom": 42, "magnetic_order": "ferromagnetic", "kind_of_order_is_decided_in_this_method": false}, "notes_on_the_results": {"notes": ["The remaining notes are on the crystal's structure and ground state.", "Another structure of this formula, one built by analogy with a form of Gd₂Pt, in space group Pnma, lies 26 meV per atom below the crystal."]}, "run_times": {"this_property": ["Our DFT code, r²SCAN single point with Bader charges (6 atoms, 540 k-points, spin-polarised): 58 s on 16 vCPUs (Intel Xeon)."]}}